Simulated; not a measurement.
{"formula": "ScZr3Mn8", "space_group": "Cm", "property": "magnetic ground state among collinear orders", "method": {"name": "r²SCAN", "program": "dft", "known_error": "On metals of V to Ni other than oxides and halides in our tests, it told rightly whether a magnet has a net moment or is an antiferromagnet in 82 of 96, made strong magnets' net moments 14% too large on average, and gave moments to 13 of 22 that have no magnetic order. Its competing phases and elements may have used any of our builds. Put on one zero, their energies agreed within 0.13 meV per atom in nine of ten, but about one magnetic run in fifty ended in another state."}, "notes": ["The moments are spins alone, and a site's is that within a sphere whose radius is about 0.4 of its atom's shortest bond.", "A label such as Zr1 counts that element's sites, in the structure's order.", "The polarisation is averaged over about 0.1 eV.", "Moments that are too large can reverse the polarisation's sign, as they do in iron.", "In our tests r²SCAN made most magnetic metals' net moments too large, a few by over half. A weak moment can be several times too large, and even a large one may not be real.", "r²SCAN's large moments on Mn made several metals' volumes over 5% too large in our tests."], "caution": "Some of these results are doubtful; see the notes after them.", "values": {"magnetic_order": "ferrimagnetic", "kind_of_order_is_decided_in_this_method": true, "net_moment_μB_per_formula_unit": 4.7, "magnetisation_T": 0.27, "site_moments_μB": {"Zr1": -0.58, "Zr2": -0.57, "Mn2": -3.28, "Mn4": 3.26, "Mn1": -3.28, "Mn5": 3.29, "Mn3": -3.28, "Mn6": 3.32}, "spin_polarisation_at_fermi_level_percent": 27, "list_of_orders": [{"order": "spins opposed in 2/3 of the Mn–Mn pairs at 2.61 Å, 62% at 4.51 Å and 1/3 at 4.55 Å", "energy_meV_per_magnetic_atom": -101}, {"order": "the ground state's order (spins opposed in 7/12 of the Mn–Mn pairs at 2.61 Å, 4/7 at 4.51 Å and 2/3 at 4.55 Å)", "energy_meV_per_magnetic_atom": -95}, {"order": "spins opposed in 2/3 of the Mn–Mn pairs at 2.61 Å, 2/3 at 4.51 Å and 2/3 at 4.55 Å", "energy_meV_per_magnetic_atom": -95}, {"order": "spins opposed in 2/3 of the Mn–Mn pairs at 2.61 Å, 1/3 at 4.51 Å and 1/3 at 4.55 Å", "energy_meV_per_magnetic_atom": -84}, {"order": "parallel spins on Mn with Sc and Zr opposed", "energy_meV_per_magnetic_atom": 0}]}, "structure": {"cell": {"a": 8.902, "b": 5.274, "c": 9.048, "beta": 109.49}, "sites": [["Sc", "2a", 0, 0, 0], ["Zr", "2a", 0.1223, 0, 0.3789], ["Zr", "2a", 0.4944, 0, 0.4992], ["Zr", "2a", 0.6175, 0, 0.8752], ["Mn", "2a", 0.0431, 0, 0.6897], ["Mn", "2a", 0.3087, 0, 0.9386], ["Mn", "2a", 0.5754, 0, 0.1869], ["Mn", "2a", 0.8075, 0, 0.4375], ["Mn", "4b", 0.2946, 0.2498, 0.6902], ["Mn", "4b", 0.3253, 0.2509, 0.1857]], "relaxed_in": "r²SCAN", "starting_structure": "a calculated one from the Alexandria database"}, "ground_state": {"method": "r²SCAN", "program": "dft", "energy_above_hull_meV_per_atom": 27}, "notes_on_the_results": {"notes": ["By their coarse meshes of k-points, the list's energies can be several meV off.", "The crystal's relaxation began in space group R3m with 12 atoms in the primitive cell, and didn't keep that symmetry.", "Spins are opposed in all of the Mn3–Mn4 pairs at 2.51 Å and in all of the Mn1–Mn4 pairs at 2.53 Å.", "This is the lowest state found from 64 collinear starts. The list's distances and energies, per Mn, are from rougher runs with fewer k-points, on one structure from earlier in the search, far from the final one. With the two compared states relaxed and with the full k-points, this state lies 21 meV per Mn below the state that parallel spins led to. The order that is lowest in the list ends 7.6 meV per Mn above this one. Some spins of a parallel start turned over by themselves, so there is no relaxed parallel state to compare with. The list leaves out further states, from −71 up."]}}